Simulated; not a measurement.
{"formula": "CdTe", "space_group": "F-43m", "property": "the optical frequencies, with the atoms that move in each", "method": {"name": "lattice dynamics at Γ, starting from the crystal as relaxed in LDA", "program": "our DFT code", "run_in": "LDA", "as_run": ["Our DFT code calculated the vibrations at Γ by perturbation theory in LDA, for the relaxed crystal."], "in_general": "The harmonic frequencies at the zone centre of the primitive cell are calculated in the ground state's own method and magnetic order, for a metal or an insulator. They leave out the longitudinal shift, anharmonicity and the rest of the zone, so they can't show that a crystal is stable. Against 15 or more crystals' measurements, r²SCAN's and HSE06's highest frequency was typically 2 or 3% off, more if soft. Our DFT code gives the force constants, or VASP the forces on displaced atoms, from which our own scripts take them. The scripts impose the crystal's symmetry and the acoustic sum rule, and find the modes."}, "notes": ["Our DFT code calculated the vibrations at Γ by perturbation theory in LDA, for the relaxed crystal."], "values": {"lowest_optical_vibration_at_Γ_in_cm⁻¹": 148, "highest_vibration_at_Γ_without_the_longitudinal_shift_in_cm⁻¹": 148}, "structure": {"cell": {"a": 6.41}, "sites": [["Cd", "4a", 0, 0, 0], ["Te", "4c", 0.25, 0.25, 0.25]], "relaxed_in": "LDA", "starting_structure": "a measured one from the Crystallography Open Database"}, "notes_on_the_results": {"notes": ["Optical vibrations at Γ in cm⁻¹: 148 (×3). Its kinetic energy is 53% Cd and 47% Te. In a polar crystal these are the transverse frequencies.", "Each element's frequency in cm⁻¹, if one of its atoms moved in every primitive cell, all in step, with the other atoms held, as a root mean square over sites and directions: Cd 108 and Te 101. The root mean square of all the frequencies at Γ, with the three acoustic ones as zero, is 105 cm⁻¹."]}, "run_times": {"this_calculation": ["Our DFT code, LDA DFPT Γ-point phonons with their ground state (2 atoms, 8×8×8 k-mesh): 8 s on 4 vCPUs (Intel Xeon)."]}}